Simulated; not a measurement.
{"formula": "Ba3CuPaS6", "space_group": "Cc", "property": "electric field gradients and quadrupole couplings", "method": {"name": "r²SCAN+rVV10", "program": "dft", "known_error": "In our tests on 74 crystals, 83 quadrupole couplings of various elements lay typically 10% from the measured ones, and within 25% four times in five, though small ones can be far off."}, "notes": ["The gradients are for atoms at rest. Vzz is the tensor's principal value of largest size. A coupling is the size of eQVzz/h, for the isotope's tabulated quadrupole moment Q (Stone, IAEA, INDC(NDS)-0833, 2021). A site's number counts its element's sites in the structure's order. The gradients are calculated with harder PAW data than usual, which can change the gradients at elements other than Pa by about a tenth.", "Spin–orbit coupling is left out, which can move the gradients at and beside Pa. In our tests it moved some heavy elements' by next to nothing, and Bi's in Bi₂Se₃ by over half.", "The remaining notes are on the crystal's structure and ground state.", "Few compounds of Pa have been made, so a missing competing phase is likelier than usual.", "r²SCAN+rVV10 puts Cu's and Ag's filled d levels too high, so such a compound's gap is typically 0.6 to 1.1 eV too narrow, and can close.", "With spin–orbit coupling a gap in r²SCAN+rVV10 is usually too narrow, so it needn't be nearer the real one than the gap without."], "caution": "Some of these results are doubtful; see the notes after them.", "values": {"sites": {"Ba1": {"Vzz_1e21_V_per_m2": 4.97, "asymmetry": 0.77, "isotope": "137Ba", "quadrupole_coupling_size_MHz": 28.4, "highest_NQR_line_MHz": 15.5}, "Ba2": {"Vzz_1e21_V_per_m2": 5.19, "asymmetry": 0.81, "isotope": "137Ba", "quadrupole_coupling_size_MHz": 29.6, "highest_NQR_line_MHz": 16.3}, "Ba3": {"Vzz_1e21_V_per_m2": -9.26, "asymmetry": 0.48, "isotope": "137Ba", "quadrupole_coupling_size_MHz": 52.8, "highest_NQR_line_MHz": 27.4}, "Cu": {"Vzz_1e21_V_per_m2": 8.48, "asymmetry": 0.14, "isotope": "63Cu", "quadrupole_coupling_size_MHz": 45.1, "highest_NQR_line_MHz": 22.6}, "Pa": {"Vzz_1e21_V_per_m2": 14.9, "asymmetry": 0.74, "Vzz_axis": "at 70° to its shortest bond (to S)"}, "S1": {"Vzz_1e21_V_per_m2": 4.89, "asymmetry": 0.53, "isotope": "33S", "quadrupole_coupling_size_MHz": 8.21, "highest_NQR_line_MHz": 4.29}, "S2": {"Vzz_1e21_V_per_m2": 2.71, "asymmetry": 0.8, "isotope": "33S", "quadrupole_coupling_size_MHz": 4.54, "highest_NQR_line_MHz": 2.5}, "S3": {"Vzz_1e21_V_per_m2": 1.89, "asymmetry": 0.52, "isotope": "33S", "quadrupole_coupling_size_MHz": 3.17, "highest_NQR_line_MHz": 1.65}, "S4": {"Vzz_1e21_V_per_m2": 5.04, "asymmetry": 0.37, "isotope": "33S", "quadrupole_coupling_size_MHz": 8.46, "highest_NQR_line_MHz": 4.33}, "S5": {"Vzz_1e21_V_per_m2": 4.55, "asymmetry": 0.34, "isotope": "33S", "quadrupole_coupling_size_MHz": 7.64, "highest_NQR_line_MHz": 3.89}, "S6": {"Vzz_1e21_V_per_m2": 1.94, "asymmetry": 0.58, "isotope": "33S", "quadrupole_coupling_size_MHz": 3.26, "highest_NQR_line_MHz": 1.72}}}, "structure": {"cell": {"a": 11.879, "b": 12.566, "c": 8.144, "beta": 95.59}, "sites": [["Ba", "4a", 0, 0.0594, 0], ["Ba", "4a", 0.1361, 0.4353, 0.2632], ["Ba", "4a", 0.3207, 0.1155, 0.3824], ["Cu", "4a", 0.2657, 0.3268, 0.9013], ["Pa", "4a", 0.0694, 0.2493, 0.6268], ["S", "4a", 0.0771, 0.3064, 0.9383], ["S", "4a", 0.0695, 0.1889, 0.3256], ["S", "4a", 0.1796, 0.0739, 0.7161], ["S", "4a", 0.269, 0.3502, 0.6232], ["S", "4a", 0.3685, 0.353, 0.1457], ["S", "4a", 0.459, 0.0735, 0.0497]], "relaxed_in": "r²SCAN+rVV10", "starting_structure": "a guess, made by putting other elements into another crystal's structure, and relaxing or resizing it with learned potentials"}, "ground_state": {"method": "r²SCAN+rVV10", "program": "dft", "energy_above_hull_meV_per_atom": 7, "magnetic_order": "none"}, "notes_on_the_results": {"notes": ["Where the asymmetry is near 1, Vzz's sign and axis say little."]}, "run_times": {"this_property": ["r²SCAN+rVV10 single point with electric field gradients (22 atoms, 75 k-points, 800 eV cutoff): 3.2 min on 16 vCPUs (Intel Xeon)."]}}